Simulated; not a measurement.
{"formula": "BaTiO3", "space_group": "Pm-3m", "property": "relaxed structure and ground state", "method": {"name": "optB86b-vdW", "program": "VASP 6.6.1", "in_general": "The crystal is relaxed with density functional theory in VASP, a plane-wave PAW code, using optB86b-vdW, a nonlocal van der Waals functional, with spin. DFT starts from a learned potential's guess (PET-MAD or PET-OMat) where that lies near the starting structure, and from the starting structure too where the guess goes far. A few collinear magnetic orders are tried wherever a moment survives, and the relaxation keeps the starting symmetry unless such an order lowers it. All this is at 0 K, for perfectly ordered crystals, without zero-point energy, spin–orbit coupling or a Hubbard U. VASP gives the energies, forces and stresses, and our own optimiser moves the atoms and the cell, with the stress corrected for the finite cutoff."}, "structure": {"cell": {"a": 3.993}, "sites": [["Ba", "1a", 0, 0, 0], ["Ti", "1b", 0.5, 0.5, 0.5], ["O", "3c", 0, 0.5, 0.5]], "relaxed_in": "optB86b-vdW", "starting_structure": "a calculated one from the Materials Project", "before_relaxation": {"space_group": "Pm-3m", "cell": {"a": 3.993}, "sites": [["Ba", "1a", 0, 0, 0], ["Ti", "1b", 0.5, 0.5, 0.5], ["O", "3c", 0, 0.5, 0.5]]}}, "values": {"volume_Å3_per_atom": 12.73, "density_g_per_cm3": 6.08, "formation_energy_eV_per_atom": -3.356, "band_gap_eV": 1.81, "least_direct_gap_eV": 1.91, "magnetic_order": "none"}, "measured": ["Measured at 298 K, in space group P4mm: a = 3.990 Å and c = 4.023 Å (Aimi et al., Journal of the Ceramic Society of Japan, 2020; COD 1559964). The relaxed volume is 0.6% smaller. The relaxed crystal is more symmetric than the measured one: its cell's shape differs by strains of up to 0.6%, and its atoms are displaced by up to 0.11 Å."], "notes_on_the_results": {"notes": ["Relaxed BaTiO₃: space group Pm-3m, 5 atoms in the primitive cell, 12.73 Å³ per atom, 6.08 g/cm³", "Neighbours: Ba has 12 O at 2.82 Å [BaO₁₂ cuboctahedron]. Ti has 6 O at 2.00 Å [TiO₆ octahedron]. O has 2 Ti at 2.00 Å (180° apart) and 4 Ba at 2.82 Å. The shortest Ba–Ti distance is 3.46 Å, Ba–Ba 3.99 Å and Ti–Ti 3.99 Å.", "Formation energy: −3.356 eV per atom, from bcc Ba (space group Im-3m), ω-Ti (space group P6/mmm; optB86b-vdW puts this form 11 meV per atom lower than hcp Ti) and O₂ molecules.", "Magnetism: no moments survive from a start with parallel spins.", "Band gap (optB86b-vdW): 1.81 eV, indirect, from R to Γ. The least direct gap is 1.91 eV, at Γ."]}, "run_times": {"this_calculation": ["The learned potential PET-MAD, first guess at the structure, which DFT may not use (5 atoms): 10 s on 4 vCPUs (AMD EPYC).", "VASP, optB86b-vdW single point, 2 runs (5 atoms): 19 s (5×5×5 k-mesh, spin-polarised, light settings) and 29 s (500 k-points) on 16 vCPUs (AMD EPYC).", "The learned potential PET-OMat, finite-difference Hessian to precondition DFT's relaxation (5 atoms): 11 s on 4 vCPUs (AMD EPYC).", "VASP, optB86b-vdW relaxation (5 atoms, 5×5×5 k-mesh, 3 steps): 35 s on 16 vCPUs (AMD EPYC).", "VASP, optB86b-vdW single point with band energies (5 atoms, 128 k-points, bands at 49 k-points): 28 s on 16 vCPUs (AMD EPYC).", "Together these used 31 vCPU-minutes."]}}